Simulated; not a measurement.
{"formula": "NaGdCl4", "space_group": "P-1", "property": "lattice thermal conductivity", "of": {"temperature_K": 600}, "method": {"name": "the phonons' Boltzmann equation with three-phonon, four-phonon and isotope scattering but none by spins, and wave-like tunnelling between branches, on forces from r²SCAN+rVV10", "program": "The DFT code, phono3py 4.13 and FourPhonon 1.3, with our own scripts for the force constants", "known_error": "In our tests near 300 K, some in PBEsol, crystals that were too anharmonic for this method or had imaginary modes came out at 0.3 to 4 times the measured value."}, "notes": ["The crystal is taken as perfectly ordered, and any mixing of its elements on one kind of site, as in a solid solution, would usually lower the conductivity, and greatly if their masses differ widely.", "The forces are those of the antiferromagnetic state that was calculated, at 0 K. Heat that the spins carry is left out, and so is their scattering of phonons. That scattering would lower the lattice's part, above all where the spins are disordered. In our test at 300 K, MnF₂, MnO and MnTe, and NiO and Fe₂O₃ with a U, came out at 0.7 to 1.4 times their measured conductivities, but Cr₂O₃ at 3.4 times.", "An element's sites are numbered in the order in which the structure lists them.", "Wavevectors q are in the reciprocal axes of the conventional cell.", "The remaining notes are on the crystal's structure and ground state.", "The gap of a halide in r²SCAN+rVV10 is typically 25 to 35% too narrow, by our tests.", "r²SCAN+rVV10 can choose the wrong magnetic order, or give one to a crystal that really has none."], "caution": "Some of these results are doubtful; see the notes after them.", "values": {"conductivity_W_per_m_K": null}, "structure": {"cell": {"a": 6.517, "b": 6.684, "c": 6.936, "alpha": 89.78, "beta": 88.49, "gamma": 80.25}, "sites": [["Na", "2i", 0.2234, 0.1899, 0.0434], ["Gd", "2i", 0.2114, 0.7014, 0.443], ["Cl", "2i", 0.0589, 0.497, 0.7504], ["Cl", "2i", 0.0861, -0.0042, 0.7177], ["Cl", "2i", 0.3987, 0.7833, 0.1233], ["Cl", "2i", 0.4221, 0.3032, 0.3836]], "relaxed_in": "r²SCAN+rVV10", "starting_structure": "a calculated one from the Materials Project"}, "ground_state": {"method": "r²SCAN+rVV10", "program": "dft", "energy_above_hull_meV_per_atom": 8, "magnetic_order": "antiferromagnetic", "kind_of_order_is_decided_in_this_method": false}, "notes_on_the_results": {"notes": ["The conductivity isn't settled, since in displacements as large as thermal motion's at 600 K the cubic forces are 30.6% of the harmonic ones, and we trust force constants of the lattice at rest only up to 30%. The fitted force constants give no imaginary phonon.", "Its phonons' widths are on average 16.0% of their frequencies, counting none as over 100%, where we trust this perturbation theory only up to 8%. Without four-phonon scattering, whose calculated rates are unsure once they are so high, the mean width would be 9.9%. The solution itself came to 0.52 W/(m K), as a mean over directions. That and the figures below may be far off, and count as no values. In our tests, crystals that were too anharmonic mostly came out at 0.4 to 0.9 times their measured conductivities, but CuI at 4 times. The force constants were fitted to the forces in 70 randomly displaced supercells, with Born charges found by perturbation theory with PBEsol, on the crystal as relaxed in that.", "By direction, the solution came to 0.50 W/(m K) along a, 0.56 along b and 0.46 along c, and its principal values are 0.42, 0.49 and 0.65. The lowest lies 45° from a.", "The heat capacity is 1.65 MJ/(m³ K). In displacements as large as classical thermal motion's, the cubic forces are 31% of the harmonic ones. The strongest bonds set that figure, which says little of a loosely held atom. Over all the modes, most of which carry little heat, the phonons' widths are on average 16.0% of their frequencies, and would be 9.9% without four-phonon scattering. Four-phonon collisions make 26% of the scattering of those that carry the heat.", "Half of the heat is carried by phonons below 33 cm⁻¹, and nine tenths below 172, in a spectrum that reaches 299. Half is carried by free paths of over 4.0 nm, in modes that hold 0.92% of the heat capacity. Half is carried by phonons that are faster than 1.7 km/s, and half by those that live longer than 2.1 ps. These medians follow whichever modes still carry the heat, so more scattering can raise them.", "By frequency, in steps of 25 cm⁻¹ from zero, the shares of the heat are 35, 38, 7, 4, 3, 1, 1, 3 and 3%, with 4% above 225. By branch, counted from the lowest at each wavevector, the first 6 carry 25, 27, 24, 2, 2 and 1%, and the other 30 together 20%.", "These are the 8 modes with the largest shares of the heat on this mesh of 729 wavevectors, each with its number of equivalent wavevectors, its frequency, speed and lifetime, and their joint share: branch 3 at q = (1/9, 0, 0), ×2, 21 cm⁻¹, 3.8 km/s, 9.1 ps, 3.7%; branch 3 at q = (0, 0, 1/9), ×2, 20 cm⁻¹, 3.6 km/s, 7.8 ps, 2.6%; branch 3 at q = (0, 1/9, 0), ×2, 20 cm⁻¹, 3.5 km/s, 6.8 ps, 2.3%; branch 2 at q = (0, 1/9, 0), ×2, 11 cm⁻¹, 2.0 km/s, 19 ps, 2.1%; branch 1 at q = (1/9, 0, 0), ×2, 10 cm⁻¹, 1.7 km/s, 16 ps, 1.3%; branch 3 at q = (1/9, −1/9, 0), ×2, 34 cm⁻¹, 3.6 km/s, 4.2 ps, 1.2%; branch 2 at q = (1/9, 1/9, 0), ×2, 15 cm⁻¹, 2.1 km/s, 8.3 ps, 1.0%; branch 2 at q = (1/9, 0, −1/9), ×2, 18 cm⁻¹, 2.2 km/s, 8.2 ps, 0.9%. The modes nearest Γ also stand for the longer waves that the mesh misses, so their shares, and those of the lowest frequencies, depend on the mesh. The four-phonon rates are sampled at random, so the lifetime and share of a mode that is scattered mostly that way can be far off.", "It would be 19% higher without four-phonon scattering, the same with one isotope of each element, and the same by relaxation times, which treat every collision as resisting the flow. Tunnelling between modes gives 51% of it, or 0.26 W/(m K), which is left out of the shares of the heat above. Our own correction for the longest sound waves, which phono3py's mesh samples poorly, gives 6% of the conductivity. In grains of 100 nm, whose walls scatter every phonon, it is 0.50 W/(m K), or 96% as much. That includes 0.26 W/(m K) of tunnelling, which was calculated again with the walls' scattering added to the modes' widths. Of the heat in those grains, tunnelling aside, half is carried below 35 cm⁻¹ and nine tenths below 183, and the lowest three branches carry 73%. With tunnelling, the conductivity within such a grain is 0.48 W/(m K) along a, 0.54 along b and 0.44 along c. Tunnelling isn't calculated again for the mean values without four-phonon scattering and with one isotope of each element, but is held at 0.26 W/(m K).", "By the fitted force constants, the lowest optical mode at Γ is 60 cm⁻¹, with 92% of its kinetic energy on Cl (55% on Cl3 and 25% on Cl4); and the lowest mode of the waves that double the cell, at q = (0, 0, 1/2), is 31 cm⁻¹, moving the atoms mostly along b, with 61% of its kinetic energy on Gd and 38% on Cl (12% on Cl4 and 11% on Cl2). Under 40 cm⁻¹ the fit can be off by tens of cm⁻¹, and can hide a weak instability. A mode can be low because its atoms are heavy, so these shares needn't show which atom is held most loosely.", "At 600 K its phonons are strongly damped. Heat then also shifts their frequencies, which is left out, and can change the value by a third or more.", "A separate calculation of its harmonic spectrum, by frozen waves, found no imaginary mode at its own wavevectors.", "The remaining notes are on the crystal's structure and ground state.", "The magnetic order is undecided, since the lowest states are too close to rank with confidence."]}, "run_times": {"this_property": ["Drawing of randomly displaced supercells: 2 s on 4 vCPUs (AMD EPYC).", "r²SCAN+rVV10 single point, 74 runs (spin-polarised): from 15 s (72 atoms, 1 k-point) to 1.7 min (120 atoms, 4 k-points) on 16 vCPUs (AMD EPYC), summing to 53 min.", "PBEsol single point (24 atoms, 16 k-points, spin-polarised): 29 s on 4 vCPUs (AMD EPYC).", "PBEsol single point (24 atoms, 72 k-points, spin-polarised): 21 s on 16 vCPUs (AMD EPYC).", "PBEsol relaxation (24 atoms, 16 k-points, spin-polarised, 8 steps): 18 s on 16 vCPUs (AMD EPYC).", "PBEsol single point with band energies, 2 runs (24 atoms, 72 k-points, spin-polarised): 15 s (bands at 7 k-points) and 58 s (bands at 94 k-points) on 16 vCPUs (AMD EPYC).", "PBEsol DFPT permittivity and Born charges with their ground state (24 atoms, 32 k-points, further k-points of its own for the field's response, spin-polarised): 90 s on 16 vCPUs (AMD EPYC).", "phono3py and FourPhonon, phonon Boltzmann transport with three-phonon scattering and randomly sampled four-phonon processes, after a fit of force constants to given forces (12 atoms, 729 three-phonon q-points): 9.6 min on 16 vCPUs (AMD EPYC).", "Together these used 18 vCPU-hours."]}}